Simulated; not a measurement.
{"subject": "A step of wet etching: the Ge–Ge bond of Ge(GeH₃)₂F–GeH₃, attacked in water by F⁻, with 3 further water molecules", "context": "The cluster is a free molecule that stands for one site of germanium, with no lattice to hold it. The etchant is met in ammonium fluoride and buffered HF. Clusters and etchants are crossed systematically, so this needn't be a workable etch, and one step's rate isn't a film's etch rate.", "cluster_smiles": "[F][Ge:1]([GeH3])([GeH3])[GeH3:2]", "etchant_smiles": "[F-:3]", "numbered_atoms": "1 is the centre, 2 leaves it, and 3 or an atom like it attacks. Protons on N, O, S and halogens are free to move, so the names are of the starting forms.", "total_charge": -1, "method": {"search": "A learned potential (OrbMol-v2), with a correction for the solvent that we fitted to DFT, searched at random for the complexes, intermediates and saddles, with protons passing directly or by way of the other molecules. It kept only paths on which the named etchant breaks the named bond, though a water may bind the centre too, and which leave the cluster's other bonds whole. So an attack by another of the molecules, on another bond or on a capping group may be faster. Most of that search ran on a quicker network that we taught to copy the potential, which then refined the lowest. All structures are closed shells, so no path by way of radicals, or of the solid's own electrons and holes, was searched.", "structures_and_vibrations": "B3LYP-D4 in PySCF, in a C-PCM continuum of water with SMD's radii (but at least 2 Å for metals), then converged the lowest candidates, followed each saddle downhill to both its ends by relaxations in short steps, and gave the vibrations, by differences of its forces. Its basis is def2-SVP on H to F, and def2-TZVP on heavier atoms without the main groups' f functions, with diffuse functions on N, chalcogens and halogens. Every structure, vibration and energy here is from DFT or beyond. ", "energies": "Final energies are single points by PySCF, in the def2-TZVPD basis with density fitting, in SMD's continuum of water at 25 °C, with SMD18's radii for Br and I and at least 2 Å for each metal. Elements past Kr have def2's scalar-relativistic core potentials, and there is no other relativity, no spin–orbit coupling and no counterpoise correction. The second continuum is C-PCM, with 1.2 times the van der Waals radii (1.32 Å for H, and at least 2.4 Å for metals) and no surface tensions. The values in a vacuum are on the same structures. There most ions with two or more negative charges don't bind their last electrons, which only the basis holds in. CCSD(T) is a composite estimate of its basis limit in a vacuum, with ωB97M-V's solvation energy added: Hartree–Fock in quadruple zeta, MP2's correlation extrapolated from triple and quadruple zeta (both by PySCF), and Psi4's DLPNO-CCSD(T) less its local MP2 in triple zeta, with its normal cut-offs, but for a tight one on pairs and looser ones on triples. The bases are jun-cc-pV(n+d)Z for H, B to F and Al to Cl, cc-pwCVnZ for the d block, and aug-cc-pwCVnZ less its highest diffuse shell for the heavier p block, with core potentials from Cu on. The d block's outer cores and the heavier p block's d shells are correlated, and other cores are frozen. On 14 small reactions of ours, the local approximation was 0.014 eV (0.6% of their mean size) from canonical CCSD(T) on average, and at most 0.04 eV (3%), and bound every complex a little too weakly.", "charges_and_bond_orders": "Charges, Wiberg's bond orders (both in intrinsic atomic orbitals) and frontier levels are ωB97M-V's in SMD. Atoms are numbered by their lines in that point's own structure, and angles are in degrees.", "free_energies": "A free energy adds to each method's energy the zero-point and thermal terms of a rigid rotor and harmonic oscillator, with Grimme's free-rotor entropy for soft modes, at 1 mol/L. Each state is the lowest arrangement that was found for it, with no symmetry number or entropy of conformers, so values are for one bond. Changes of conformer and of hydrogen bonds, the moves of protons away from an intermediate's centre or within the reactants' and products' complexes, and a metal's uptake of water are all taken to be fast.", "barriers_and_rates": "The barrier is the largest rise in free energy along the path, from the separate reactants, their complex, or any intermediate that is reached before that rise's top. B3LYP-D4, with estimated thermal terms, judges which minima off the path are so reached. But where such a minimum seemed deep enough to raise the barrier, and its way in lay within about 30 kJ/mol of that top, ωB97M-V at 25 °C settles it for all methods. Every method's barrier is along the path that is lowest by ωB97M-V, which needn't be its own lowest. Rates are Eyring's, with no tunnelling or recrossing. The continuum is that of pure water at 25 °C at every temperature, which is a rough stand-in for a hot or concentrated bath, and its own entropy is counted in the energy. Bringing molecules together costs a gas's entropy here, so a barrier from the separate reactants probably grows too fast with temperature, by roughly 15 kJ/mol in 100 K, and these rates give no reliable activation energy."}, "known_errors": "These calculations missed their check against measurements, in every method. On 31 measured rates of molecules in water, ωB97M-V's barriers are 13 kJ/mol (17%) off on average, which is over a hundredfold in rate. It orders 49 of 53 clearly different pairs of molecules' rates rightly, but its differences are about as far off as the measured ones are large. Against 19 etch rates of Si, Ge and their compounds, each taken as one site's barrier, it's 27 kJ/mol (30%) off, and orders only 16 of 21 clear pairs rightly, so it doesn't predict selectivities. Its 22 activation energies are 30 kJ/mol (51%) too low on average. No molecule tested an oxidation, fluoride's attack on Si, or any bond of Si or Ge but Si–O, and nothing tested HfO₂, ZrO₂, a low-k film or any III–V compound but AlN. For bonds of Ge, ωB97M-V rightly makes SiGe slower than Si in TMAH, but with a barrier 40 kJ/mol (46%) too high. That of Ge in H₂O₂ is 57 (83%) too high, which wrongly makes it slower than Si there, though it really etches far faster. In our own tests, three new searches in place of the one, with an earlier and less thorough way of following them up, moved 102 barriers by 4 kJ/mol (6%) on average, 13 of them by over 10, and by at most 26. Converging and vibrating the structures again in a triple-zeta basis on every atom moved 21 smaller cases' barriers by 1.2 kJ/mol (1.4%) on average, and by at most 4. The forces leave out the grid's response. Adding it, on a finer grid, moved 34 structures' free energies by 0.3 kJ/mol on average (0.4% of a typical barrier), and by at most 3.", "separate_reactants": {"about": "The zero of every level is the cluster alone at 1 mol/L, and the etchant together with its waters at 1 mol/L, each in the continuum.", "cluster": {"centre": "Ge2", "centre's_charge": 0.51, "centre's_neighbours": [{"atoms": "Ge2–Ge5", "group": "GeH₃, which leaves", "length_ang": 2.447, "bond_order": 0.96, "charge": 0.28}, {"atoms": "Ge2–F1", "group": "F", "length_ang": 1.838, "bond_order": 0.57, "charge": -0.61, "hydrogen_bonds_accepted": 0, "angle_from_the_leaving_atom": 104}, {"atoms": "Ge2–Ge3", "group": "GeH₃", "length_ang": 2.446, "bond_order": 0.96, "charge": 0.28, "angle_from_the_leaving_atom": 114}, {"atoms": "Ge2–Ge4", "group": "GeH₃", "length_ang": 2.446, "bond_order": 0.96, "charge": 0.28, "angle_from_the_leaving_atom": 115}], "highest_filled_eV": -9.252, "lowest_empty_eV": 0.927}, "etchant_with_its_waters": {"molecules": "F⁻ + 3 H₂O", "highest_filled_eV": -11.043, "imaginary_modes_counted_as_real_per_cm": ["44i"]}}, "mechanism": "associative: the centre takes a new group, and the bond breaks afterwards", "lowest_path_found": [{"point": "the reactants' complex", "molecules": "Ge₄H₉F + F⁻ + 3 H₂O", "free_energy_at_25_C_kJ_per_mol": {"ωB97M-V": 33.8, "PBE0-D3(BJ)": 34.1, "r²SCAN-D4": 31.5, "LC-ωPBE-D3(BJ)": 37.0, "ωB97M-V in C-PCM": 43.7}, "energy_without_thermal_terms_by_ωB97M-V_kJ_per_mol": -30.2, "centre": "Ge2", "centre's_charge": 0.48, "centre's_neighbours": [{"atoms": "Ge2–Ge5", "group": "GeH₃, which leaves", "length_ang": 2.446, "bond_order": 0.96, "charge": 0.29}, {"atoms": "Ge2–F1", "group": "F", "length_ang": 1.861, "bond_order": 0.54, "charge": -0.57, "hydrogen_bonds_accepted": 2, "angle_from_the_leaving_atom": 102}, {"atoms": "Ge2–Ge3", "group": "GeH₃", "length_ang": 2.447, "bond_order": 0.96, "charge": 0.28, "angle_from_the_leaving_atom": 115}, {"atoms": "Ge2–Ge4", "group": "GeH₃", "length_ang": 2.445, "bond_order": 0.96, "charge": 0.29, "angle_from_the_leaving_atom": 116}], "imaginary_modes_counted_as_real_per_cm": ["4i"]}, {"point": "held point 1", "what": "No lower saddle was found for this part, in which Ge2–F6 forms. In its place this is the structure relaxed with Ge2–F6 held apart, from which DFT falls to the bonded side when it's let go.", "force_left_on_that_bond_eV_per_ang": 0.08, "free_energy_at_25_C_kJ_per_mol": {"ωB97M-V": 30.5, "PBE0-D3(BJ)": 33.8, "r²SCAN-D4": 30.1, "LC-ωPBE-D3(BJ)": 32.0, "ωB97M-V in C-PCM": 37.2}, "energy_without_thermal_terms_by_ωB97M-V_kJ_per_mol": -30.9, "note": "By ωB97M-V, with the thermal terms, it lies under a neighbouring minimum, and so is no barrier from that side.", "centre": "Ge2", "centre's_charge": 0.49, "centre's_neighbours": [{"atoms": "Ge2–Ge5", "group": "GeH₃, which leaves", "length_ang": 2.448, "bond_order": 0.96, "charge": 0.28}, {"atoms": "Ge2–F1", "group": "F", "length_ang": 1.851, "bond_order": 0.55, "charge": -0.62, "hydrogen_bonds_accepted": 0, "angle_from_the_leaving_atom": 100}, {"atoms": "Ge2–Ge3", "group": "GeH₃", "length_ang": 2.448, "bond_order": 0.96, "charge": 0.27, "angle_from_the_leaving_atom": 117}, {"atoms": "Ge2–Ge4", "group": "GeH₃", "length_ang": 2.449, "bond_order": 0.96, "charge": 0.28, "angle_from_the_leaving_atom": 117}, {"atoms": "Ge2–F6", "group": "F", "length_ang": 3.367, "bond_order": 0, "charge": -0.69, "hydrogen_bonds_accepted": 3, "angle_from_the_leaving_atom": 79}]}, {"point": "intermediate 1", "what": "an adduct", "molecules": "Ge₄H₉F₂⁻ + 3 H₂O", "free_energy_at_25_C_kJ_per_mol": {"ωB97M-V": 12.3, "PBE0-D3(BJ)": 20.1, "r²SCAN-D4": 14.2, "LC-ωPBE-D3(BJ)": 17.5, "ωB97M-V in C-PCM": 12.1}, "energy_without_thermal_terms_by_ωB97M-V_kJ_per_mol": -50.6, "centre": "Ge2", "centre's_charge": 0.51, "centre's_neighbours": [{"atoms": "Ge2–Ge5", "group": "GeH₃, which leaves", "length_ang": 2.439, "bond_order": 0.96, "charge": 0.28}, {"atoms": "Ge2–F1", "group": "F", "length_ang": 1.896, "bond_order": 0.47, "charge": -0.67, "hydrogen_bonds_accepted": 0, "angle_from_the_leaving_atom": 98}, {"atoms": "Ge2–Ge3", "group": "GeH₃", "length_ang": 2.44, "bond_order": 0.96, "charge": 0.28, "angle_from_the_leaving_atom": 118}, {"atoms": "Ge2–Ge4", "group": "GeH₃", "length_ang": 2.439, "bond_order": 0.96, "charge": 0.28, "angle_from_the_leaving_atom": 118}, {"atoms": "Ge2–F6", "group": "F", "length_ang": 2.401, "bond_order": 0.15, "charge": -0.63, "hydrogen_bonds_accepted": 3, "angle_from_the_leaving_atom": 82}]}, {"point": "saddle 1", "what": "Between the two ends of its descents, Ge2–O9 forms and Ge2–Ge5 breaks.", "unstable_mode_per_cm": "20i", "that_mode_mostly_changes": ["Ge2–Ge5", "Ge2–O9"], "free_energy_at_25_C_kJ_per_mol": {"ωB97M-V": 116.1, "PBE0-D3(BJ)": 129.0, "r²SCAN-D4": 119.2, "LC-ωPBE-D3(BJ)": 141.5, "ωB97M-V in C-PCM": 107.4}, "energy_without_thermal_terms_by_ωB97M-V_kJ_per_mol": 52.5, "centre": "Ge2", "centre's_charge": 0.93, "centre's_neighbours": [{"atoms": "Ge2–Ge5", "group": "GeH₃, which leaves", "length_ang": 3.412, "bond_order": 0.15, "charge": -0.37}, {"atoms": "Ge2–F1", "group": "F", "length_ang": 1.844, "bond_order": 0.54, "charge": -0.63, "hydrogen_bonds_accepted": 0, "angle_from_the_leaving_atom": 174}, {"atoms": "Ge2–Ge3", "group": "GeH₃", "length_ang": 2.445, "bond_order": 0.94, "charge": 0.3, "angle_from_the_leaving_atom": 79}, {"atoms": "Ge2–Ge4", "group": "GeH₃", "length_ang": 2.444, "bond_order": 0.94, "charge": 0.3, "angle_from_the_leaving_atom": 79}, {"atoms": "Ge2–F6", "group": "F", "length_ang": 1.853, "bond_order": 0.53, "charge": -0.59, "hydrogen_bonds_accepted": 1, "angle_from_the_leaving_atom": 83}, {"atoms": "Ge2–O9", "group": "OH₂", "length_ang": 2.83, "bond_order": 0.09, "charge": -0.79, "hydrogen_bonds_accepted": 0, "angle_from_the_leaving_atom": 104}]}, {"point": "intermediate 2", "what": "an intermediate with the bond broken and a new group on the centre", "molecules": "Ge₃H₈OF₂ + GeH₃⁻ + 2 H₂O", "free_energy_at_25_C_kJ_per_mol": {"ωB97M-V": 111.6, "PBE0-D3(BJ)": 125.0, "r²SCAN-D4": 115.1, "LC-ωPBE-D3(BJ)": 137.9, "ωB97M-V in C-PCM": 103.4}, "energy_without_thermal_terms_by_ωB97M-V_kJ_per_mol": 52.1, "centre": "Ge2", "centre's_charge": 0.97, "centre's_neighbours": [{"atoms": "Ge2–Ge5", "group": "GeH₃, which leaves", "length_ang": 4.18, "bond_order": 0, "charge": -0.38}, {"atoms": "Ge2–F1", "group": "F", "length_ang": 1.873, "bond_order": 0.5, "charge": -0.61, "hydrogen_bonds_accepted": 1, "angle_from_the_leaving_atom": 102}, {"atoms": "Ge2–Ge3", "group": "GeH₃", "length_ang": 2.449, "bond_order": 0.93, "charge": 0.29, "angle_from_the_leaving_atom": 68}, {"atoms": "Ge2–Ge4", "group": "GeH₃", "length_ang": 2.448, "bond_order": 0.93, "charge": 0.29, "angle_from_the_leaving_atom": 72}, {"atoms": "Ge2–F6", "group": "F", "length_ang": 1.81, "bond_order": 0.6, "charge": -0.6, "hydrogen_bonds_accepted": 0, "angle_from_the_leaving_atom": 166}, {"atoms": "Ge2–O9", "group": "OH₂", "length_ang": 2.53, "bond_order": 0.17, "charge": -0.76, "hydrogen_bonds_accepted": 0, "angle_from_the_leaving_atom": 87}], "imaginary_modes_counted_as_real_per_cm": ["8i"]}, {"point": "saddle 2", "what": "Between the two ends of its descents, H24 moves from O9 to Ge5.", "unstable_mode_per_cm": "767i", "that_mode_mostly_changes": ["O9–H24", "Ge5–H24"], "free_energy_at_25_C_kJ_per_mol": {"ωB97M-V": 131.0, "PBE0-D3(BJ)": 135.9, "r²SCAN-D4": 116.8, "LC-ωPBE-D3(BJ)": 148.0, "ωB97M-V in C-PCM": 115.2}, "energy_without_thermal_terms_by_ωB97M-V_kJ_per_mol": 76.4, "centre": "Ge2", "centre's_charge": 0.96, "centre's_neighbours": [{"atoms": "Ge2–Ge5", "group": "GeH₃, which leaves", "length_ang": 4.205, "bond_order": 0, "charge": -0.2}, {"atoms": "Ge2–F1", "group": "F", "length_ang": 1.938, "bond_order": 0.42, "charge": -0.69, "hydrogen_bonds_accepted": 0, "angle_from_the_leaving_atom": 104}, {"atoms": "Ge2–Ge3", "group": "GeH₃", "length_ang": 2.439, "bond_order": 0.94, "charge": 0.28, "angle_from_the_leaving_atom": 149}, {"atoms": "Ge2–Ge4", "group": "GeH₃", "length_ang": 2.437, "bond_order": 0.94, "charge": 0.28, "angle_from_the_leaving_atom": 72}, {"atoms": "Ge2–F6", "group": "F", "length_ang": 2.015, "bond_order": 0.35, "charge": -0.66, "hydrogen_bonds_accepted": 1, "angle_from_the_leaving_atom": 72}, {"atoms": "Ge2–O9", "group": "OH₂", "length_ang": 1.893, "bond_order": 0.61, "charge": -0.72, "hydrogen_bonds_accepted": 0, "angle_from_the_leaving_atom": 43}], "other_changing_bonds": [{"atoms": "Ge5–H24", "length_ang": 1.929, "bond_order": 0.45}, {"atoms": "O9–H24", "length_ang": 1.17, "bond_order": 0.46}]}, {"point": "the products' complex", "molecules": "Ge₃H₇OF₂⁻ + GeH₄ + 2 H₂O", "free_energy_at_25_C_kJ_per_mol": {"ωB97M-V": 23.0, "PBE0-D3(BJ)": 44.2, "r²SCAN-D4": 25.9, "LC-ωPBE-D3(BJ)": 32.2, "ωB97M-V in C-PCM": 12.5}, "energy_without_thermal_terms_by_ωB97M-V_kJ_per_mol": -40.3, "centre": "Ge2", "centre's_charge": 1.0, "centre's_neighbours": [{"atoms": "Ge2–Ge5", "group": "GeH₄, which leaves", "length_ang": 4.363, "bond_order": 0, "charge": 0.38}, {"atoms": "Ge2–F1", "group": "F", "length_ang": 2.004, "bond_order": 0.36, "charge": -0.66, "hydrogen_bonds_accepted": 1}, {"atoms": "Ge2–Ge3", "group": "GeH₃", "length_ang": 2.445, "bond_order": 0.92, "charge": 0.23}, {"atoms": "Ge2–Ge4", "group": "GeH₃", "length_ang": 2.442, "bond_order": 0.93, "charge": 0.24}, {"atoms": "Ge2–F6", "group": "F", "length_ang": 1.95, "bond_order": 0.41, "charge": -0.69, "hydrogen_bonds_accepted": 0}, {"atoms": "Ge2–O8", "group": "OH", "length_ang": 1.847, "bond_order": 0.69, "charge": -0.85, "hydrogen_bonds_accepted": 1}]}], "barrier": {"at_25_C_kJ_per_mol": {"ωB97M-V": 131.0, "PBE0-D3(BJ)": 135.9, "r²SCAN-D4": 119.2, "LC-ωPBE-D3(BJ)": 148.0, "ωB97M-V in C-PCM": 115.2}, "range_over_the_methods_kJ_per_mol": 32.8, "that_range_as_percent_of_ωB97M-V's_barrier": 25, "by_ωB97M-V_it_runs": "from the separate reactants to saddle 2", "its_parts_by_ωB97M-V_kJ_per_mol": {"energy_in_a_vacuum": 0.4, "the_continuum": 76.0, "zero_point_energy": -5.8, "thermal_enthalpy": -3.1, "minus_T_times_entropy": 63.6}, "the_same_rise_by_the_structures'_B3LYP-D4_kJ_per_mol": 144.4}, "rates": [{"celsius": 25, "barrier_by_ωB97M-V_kJ_per_mol": 131.0, "log10_of_the_rate_per_second_with_1_mol_per_L_of_etchant": {"ωB97M-V": -10.2, "PBE0-D3(BJ)": -11.0, "r²SCAN-D4": -8.1, "LC-ωPBE-D3(BJ)": -13.1, "ωB97M-V in C-PCM": -7.4}, "log10_of_the_dilute_rate_constant_from_the_separate_reactants_by_ωB97M-V_L_per_mol_s": -10.2}, {"celsius": 80, "barrier_by_ωB97M-V_kJ_per_mol": 142.4, "log10_of_the_rate_per_second_with_1_mol_per_L_of_etchant": {"ωB97M-V": -8.2, "PBE0-D3(BJ)": -8.9, "r²SCAN-D4": -6.3, "LC-ωPBE-D3(BJ)": -10.7, "ωB97M-V in C-PCM": -5.8}}], "net_reaction": {"about": "That bond's reaction with the neutral reagent, between separate molecules in the continuum with no explicit water, each at 1 mol/L but for water, which is pure. Against eight measured equilibria, ωB97M-V's net reactions are 28 kJ/mol (109%) too favourable for the four in which HF replaces a borate's OH, and 6 (47%) off on average for the rest. Against the NBS tables (Wagman et al., J. Phys. Chem. Ref. Data 11, Suppl. 2, 1982), ωB97M-V in SMD hydrates a lone HF 14 kJ/mol (43%) too weakly, and a water 4 kJ/mol (16%) too strongly, which by itself makes the side with HF too high.", "smiles": "F + [F][Ge]([GeH3])([GeH3])[GeH3] >> [F][Ge]([F])([GeH3])[GeH3] + [GeH4]", "free_energy_at_25_C_kJ_per_mol": {"ωB97M-V": -41.6, "PBE0-D3(BJ)": -26.5, "r²SCAN-D4": -41.5, "LC-ωPBE-D3(BJ)": -34.6, "CCSD(T)": -30.4, "ωB97M-V in C-PCM": -37.1}, "energy_without_thermal_terms_by_ωB97M-V_kJ_per_mol": -31.0}, "other_saddles_or_held_points": {"about": "These are the structures' own B3LYP-D4 energies, with no thermal terms, above the reactants' complex. None is on the paths above.", "list": [{"between": ["the reactants' complex", "an adduct"], "is_a_saddle": true, "energy_kJ_per_mol": 40.3, "changing_bonds_ang": ["Ge–O 2.20", "F–H 1.14", "O–H 1.21", "O–H 1.11", "O–H 1.34"]}, {"between": ["the reactants' complex", "an intermediate with the bond broken and a new group on the centre"], "is_a_saddle": true, "energy_kJ_per_mol": 102.6, "changing_bonds_ang": ["Ge–Ge 3.31", "Ge–F 1.85"]}, {"between": ["the reactants' complex", "intermediate 2"], "is_a_saddle": false, "energy_kJ_per_mol": 106.9, "changing_bonds_ang": ["Ge–Ge 4.00"]}, {"between": ["intermediate 1", "an intermediate with the bond broken and a new group on the centre"], "is_a_saddle": true, "energy_kJ_per_mol": 107.1, "changing_bonds_ang": ["Ge–Ge 3.34"]}, {"between": ["the products' complex", "an intermediate with the bond broken and a new group on the centre"], "is_a_saddle": true, "energy_kJ_per_mol": 126.2, "changing_bonds_ang": ["Ge–O 2.15", "Ge–H 1.85", "O–H 1.26"]}]}, "starts_in_the_search": 8766, "doubts": ["Some of these results are doubtful; see the notes after them."], "series": ["Ge–GeH₃, with F or GeH₃ on the centre, in which what changes is the number of GeH₃ groups on the centre", "MF with three M′H₃ groups, one of which leaves, in which what changes is the elements M and M′", "Ge(GeH₃)₂F–GeH₃ with each etchant"], "structures_ang": {"the separate cluster": ["F 1.249 -1.883 0.340", "Ge 0.244 -0.369 0.066", "Ge -1.740 -1.193 -1.103", "Ge 1.712 1.050 -1.282", "Ge -0.183 0.462 2.327", "H -2.492 -2.213 -0.225", "H -1.338 -1.865 -2.431", "H -2.669 0.000 -1.400", "H 3.012 1.353 -0.511", "H 2.061 0.346 -2.608", "H 0.983 2.373 -1.587", "H 1.146 0.768 3.044", "H -1.016 1.755 2.228", "H -0.970 -0.585 3.141"], "the reactants' complex": ["F -0.932 0.261 -1.269", "Ge -0.383 -1.379 -0.581", "Ge 1.321 -0.763 1.064", "Ge 0.447 -2.530 -2.571", "Ge -2.462 -2.256 0.364", "F 0.409 3.539 0.718", "O 1.034 2.320 -1.515", "O 2.028 2.902 2.623", "O -1.736 2.041 0.835", "H 0.687 0.056 2.203", "H 1.908 -2.066 1.641", "H 2.443 0.052 0.398", "H -0.689 -2.690 -3.599", "H 1.599 -1.723 -3.200", "H 0.963 -3.921 -2.157", "H -3.527 -2.381 -0.742", "H -2.976 -1.316 1.470", "H -2.183 -3.647 0.963", "H 0.402 1.580 -1.521", "H 0.823 2.804 -0.671", "H 1.396 3.139 1.883", "H 1.930 1.945 2.727", "H -0.933 2.629 0.818", "H -1.572 1.404 0.118"], "held point 1": ["F -0.112 2.861 -1.725", "Ge -0.038 1.294 -0.744", "Ge 0.374 -0.310 -2.548", "Ge -2.280 1.307 0.241", "Ge 1.847 1.808 0.731", "F 0.141 -1.528 1.084", "O 2.322 -2.326 -0.055", "O -2.034 -2.360 -0.040", "O 0.010 -0.125 3.252", "H 1.864 -0.299 -2.943", "H -0.030 -1.740 -2.151", "H -0.465 0.128 -3.768", "H -3.301 0.690 -0.734", "H -2.661 2.784 0.484", "H -2.329 0.553 1.579", "H 2.854 2.643 -0.090", "H 2.547 0.537 1.237", "H 1.375 2.649 1.933", "H 1.473 -2.010 0.368", "H 2.078 -2.524 -0.971", "H -1.194 -2.027 0.385", "H -1.997 -2.013 -0.943", "H 0.058 -0.654 2.405", "H -0.501 0.661 3.012"], "intermediate 1": ["F 0.694 3.151 -0.846", "Ge 0.314 1.346 -0.404", "Ge -1.585 1.763 1.069", "Ge 2.467 0.786 0.597", "Ge -0.148 0.525 -2.653", "F -0.155 -0.940 0.156", "O -0.353 -1.488 2.735", "O 1.559 -2.797 -0.600", "O -2.515 -1.906 -0.525", "H -2.008 3.247 0.981", "H -1.226 1.455 2.538", "H -2.793 0.890 0.673", "H 3.339 2.054 0.734", "H 3.229 -0.225 -0.285", "H 2.281 0.167 1.996", "H 0.207 1.605 -3.700", "H -1.641 0.174 -2.813", "H 0.683 -0.737 -2.955", "H -0.652 -0.661 3.140", "H -0.270 -1.269 1.774", "H 2.413 -2.343 -0.640", "H 0.922 -2.089 -0.328", "H -3.131 -1.177 -0.360", "H -1.631 -1.532 -0.282"], "saddle 1": ["F -0.007 1.821 -2.593", "Ge -0.211 0.770 -1.092", "Ge 1.101 1.984 0.576", "Ge -0.647 -1.439 -2.045", "Ge -0.880 -1.027 1.731", "F -1.925 1.411 -0.797", "O -3.162 1.923 1.607", "O 2.316 -1.642 0.447", "O 2.383 -0.079 -1.837", "H 0.128 2.500 1.650", "H 1.772 3.178 -0.138", "H 2.167 1.080 1.202", "H -2.068 -1.853 -1.627", "H -0.573 -1.311 -3.583", "H 0.380 -2.464 -1.554", "H -2.468 -0.883 1.649", "H -0.898 -2.521 2.299", "H -0.735 -0.319 3.154", "H -3.088 1.047 2.021", "H -2.715 1.795 0.746", "H 1.401 -1.397 0.719", "H 2.247 -2.576 0.197", "H 2.470 -0.646 -1.034", "H 3.010 0.647 -1.699"], "intermediate 2": ["F 2.626 0.120 -1.200", "Ge 1.531 0.485 0.275", "Ge 0.238 2.315 -0.714", "Ge 1.151 -1.787 1.104", "Ge -2.204 -0.788 -1.104", "F 2.916 1.190 1.202", "O -2.258 0.603 1.992", "O 1.167 -0.949 -3.304", "O 0.363 1.173 2.411", "H 1.207 3.509 -0.816", "H -0.966 2.681 0.161", "H -0.209 1.882 -2.118", "H 2.083 -1.969 2.318", "H -0.312 -1.951 1.533", "H 1.519 -2.790 -0.001", "H -2.932 -2.190 -1.387", "H -2.474 -0.207 -2.572", "H -0.745 -1.352 -1.461", "H -2.295 0.224 1.069", "H -2.592 -0.110 2.558", "H 1.759 -0.569 -2.625", "H 0.344 -1.117 -2.805", "H -0.598 0.939 2.315", "H 0.678 0.659 3.170"], "saddle 2": ["F 1.894 -0.955 1.937", "Ge 1.072 0.127 0.556", "Ge 0.753 1.970 2.121", "Ge 2.792 -0.539 -1.038", "Ge -0.622 -2.671 -2.088", "F 0.094 1.144 -0.883", "O -2.177 2.294 -0.279", "O -2.696 0.048 1.152", "O -0.381 -1.086 0.563", "H 0.403 3.279 1.390", "H -0.395 1.604 3.083", "H 2.042 2.173 2.942", "H 2.915 -2.075 -1.032", "H 4.139 0.063 -0.586", "H 2.475 -0.051 -2.462", "H -2.031 -3.089 -2.673", "H -0.022 -1.992 -3.384", "H 0.104 -4.071 -2.202", "H -1.293 1.924 -0.539", "H -1.972 3.066 0.270", "H -2.716 0.248 2.101", "H -2.602 0.929 0.703", "H -1.270 -0.656 0.781", "H -0.506 -1.685 -0.434"], "the products' complex": ["F -0.898 -1.318 1.153", "Ge 0.703 -0.324 0.472", "Ge -0.676 1.629 -0.039", "Ge 1.270 -2.264 -0.898", "Ge 0.352 0.440 -3.809", "F 2.358 0.609 0.033", "O -0.403 0.790 4.055", "O 1.303 -0.403 2.217", "O -2.698 -0.073 2.620", "H -0.782 2.521 1.217", "H -2.100 1.213 -0.460", "H -0.051 2.465 -1.173", "H 0.002 -2.926 -1.473", "H 1.999 -3.302 -0.015", "H 2.201 -1.881 -2.066", "H -0.486 -0.220 -2.703", "H 0.656 -0.595 -4.908", "H -0.436 1.613 -4.419", "H 1.671 0.960 -3.216", "H 0.240 0.387 3.426", "H 2.176 0.022 2.241", "H -1.270 0.580 3.649", "H -3.064 0.633 2.067", "H -2.065 -0.553 2.028"]}, "notes_on_the_results": {"doubts": ["For saddle 1: the surface is so flat that the vibrations don't confirm it as a saddle."]}, "run_times": ["search by a learned potential (OrbMol-v2) plus a model of solvation (24 atoms): 645 s on 32 vCPUs (AMD EPYC).", "convergence of saddles, with the descents to their ends, by B3LYP-D4 in C-PCM water, in PySCF, 9 runs (24 atoms): 104 to 1,992 s each on 8 vCPUs (AMD EPYC, Intel Xeon).", "relaxation of the lowest candidates by B3LYP-D4 in C-PCM water, in PySCF, 5 runs (14 to 24 atoms): 65 to 669 s each on 8 vCPUs (AMD EPYC, Intel Xeon).", "vibrations by B3LYP-D4 in C-PCM water, in PySCF, 9 runs (11 to 24 atoms): 109 to 1,380 s each on 16 vCPUs (AMD EPYC, Intel Xeon).", "search by a learned potential (OrbMol-v2) plus a model of solvation, 3 runs (10 to 14 atoms): 25 to 170 s each on 16 vCPUs (AMD EPYC, Intel Xeon).", "relaxation of the lowest candidates by B3LYP-D4 in C-PCM water, in PySCF, 4 runs (2 to 11 atoms): 12 to 253 s each on 4 vCPUs (AMD EPYC, Intel Xeon).", "vibrations by B3LYP-D4 in C-PCM water, in PySCF, 3 runs (2 to 10 atoms): 7 to 75 s each on 4 vCPUs (AMD EPYC, Intel Xeon).", "search by a learned potential (OrbMol-v2) plus a model of solvation, 2 runs (2 to 5 atoms): 11 to 15 s each on 4 vCPUs (AMD EPYC).", "def2-TZVPD single points in PySCF, in four functionals in SMD water, and in ωB97M-V also in C-PCM and a vacuum, 12 runs (2 to 24 atoms): 11 to 1,211 s each on 4 vCPUs (AMD EPYC, Intel Xeon)."]}